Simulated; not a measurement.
{"formula": "BeP2", "space_group": "C2/c", "property": "point defect", "of": {"defect": "Si on P's site", "site": ["P", "4e", 0, 0.5578, 0.25]}, "method": {"name": "r²SCAN supercell at one k-point, searched from several starting structures in PBEsol, corrected for its size, and set against HSE06's band edges", "program": "VASP 6.6.1, with our DFT code for the band edges and the permittivity, and pydefect 0.10.1 for the correction", "known_error": "Twenty-four acceptors' levels were 0.26 eV from measured ones on average, and mostly too deep; formation energies were 0.5 eV off for Schottky and Frenkel pairs, nearly all in halides, and a like calculation of neutral oxygen vacancies was 0.8 eV off."}, "notes": ["Charges from +1 to −1 were calculated, in a supercell of 72 atoms whose images lie 10.0 Å apart. There, at one mean-value k-point, away from Γ, VASP relaxed eight defect structures with PBEsol, and then, with r²SCAN, the best at each charge that the defect held. A relaxation stops, often at its first step in the second functional, once it is predicted to gain under 4 meV more in the first or 8 meV in the second, and that gain is counted. One that runs out of steps may have up to 50 meV left. The size correction (after Kumagai and Oba) uses a static permittivity of 9.2 to 9.4 by axis. Of three sites it is on the one that is lowest at a charge of −1, by 0.10 and 0.36 eV in PBEsol. Its other charges were started only there, and on another site its levels may differ. Of the five sites that P has, only three were calculated.", "Only the nearest neighbours are listed, so longer bonds may be left out."], "caution": "Some of these results are doubtful; see the notes after them.", "structure": {"cell": {"a": 10.041, "b": 10.04, "c": 7.923, "beta": 108.42}, "sites": [["Be", "8f", 0.0835, 0.1864, 0.0765], ["Be", "8f", 0.1703, 0.4394, 0.4269], ["P", "4e", 0, 0.067, 0.25], ["P", "4e", 0, 0.5578, 0.25], ["P", "8f", 0.0807, 0.312, 0.5796], ["P", "8f", 0.1659, 0.064, 0.9158], ["P", "8f", 0.2462, 0.3122, 0.2531]], "relaxed_in": "r²SCAN", "starting_structure": "a calculated one from the Materials Project"}, "values": {"host_band_gap_eV": 1.55, "stable_charges": [0, -1], "transition_levels": [{"charges": "0/-1", "above_valence_band_eV": 0.25, "below_conduction_band_eV": 1.3}], "formation_energy_with_fermi_level_at_valence_band_top_eV": {"0": 2.0, "-1": 2.25}, "formation_energy_with_fermi_level_in_mid_gap_eV": 1.47, "growth_for_these_energies": {"favours_the_defect": "most", "chemical_potentials_from_elements_at_0_K_eV": {"Si": -0.61, "P": -0.49}, "in_equilibrium_with": ["solid Be₃P₂ (structure by analogy)", "solid BeSiP₂ from the Materials Project"]}, "unpaired_electrons": {"0": 1, "-1": 0}}, "ground_state": {"method": "r²SCAN", "program": "our DFT code", "energy_above_hull_meV_per_atom": 0, "magnetic_order": "none"}, "notes_on_the_results": {"notes": ["Aligned by the mean electrostatic potential, HSE06's valence-band top lies 0.36 eV below r²SCAN's, and its conduction-band bottom 0.12 eV above r²SCAN's, whose gap is 1.07 eV with the supercell's settings. Unless it is said below, a deep level stays put while those edges move, so its depth changes by that edge's shift.", "At a charge of 0 the hole has a wide orbital made of the band's own states, so that hole's energy is counted from the valence-band top, and moves with it from r²SCAN to HSE06.", "At a charge of −1, it has 2 Be at 2.22 Å and 2 P at 2.26 Å, where P had 2 Be at 2.19 Å and 2 P at 2.21 Å. At a charge of 0, with one unpaired electron and 33% of the atoms' spin on one Si, one Be and three P, it has 2 Be at 2.22 to 2.26 Å and 2 P at 2.25 Å, where P had 2 Be at 2.19 Å and 2 P at 2.21 Å.", "The following capture's numbers are only for information, and aren't settled, since a carrier has a wide orbital, which so small a cell confines. At a charge of 0 the defect can capture an electron from the conduction-band bottom, which frees 1.30 eV. The atoms then move, by 0.5 amu^½ Å in mass-weighted distance, and give 0.06 eV to phonons, so the emission peaks at 1.24 eV. They relax too little within the cell for the phonons' energy to be told from noise, but by a classical estimate the band is 0.13 eV wide at half its height at 300 K. As it came, that energy is 66 meV, for a Huang–Rhys factor of 0.9, which is only for information. The two states' parabolas cross 6.5 eV up, which is the classical barrier to capture without light. Any error in HSE06's gap passes into these energies.", "The remaining notes are on the crystal's structure and ground state.", "At its size, the gap in r²SCAN is typically 20 to 40% too narrow, by our tests, and can be under half the real one."]}, "run_times": {"this_property": ["Our DFT code, r²SCAN single point (24 atoms, 32 k-points): 19 s on 4 vCPUs (Intel Xeon).", "Our DFT code, HSE06 single point with band energies (24 atoms, 45 k-points, bands at 4 k-points): 2.4 min on 16 vCPUs (AMD EPYC).", "Our DFT code, r²SCAN single point with band energies (24 atoms, 48 k-points, bands at 4 k-points): 22 s on 4 vCPUs (Intel Xeon).", "Our DFT code, r²SCAN DFPT Γ-point phonons, permittivity and Born charges with their ground state (24 atoms, 60 k-points, further k-points of its own for the field's response): 52 s on 16 vCPUs (AMD EPYC).", "pydefect, finite-size charge corrections, 9 runs: 2 to 3 s each on 4 vCPUs (AMD EPYC), summing to 22 s.", "Its runs, timed or not, include those on the perfect crystal, and any on an element, but not those behind its hull of competing phases."]}}